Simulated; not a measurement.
{"formula": "Sc8C5", "space_group": "C2/m", "property": "Bader charges", "method": {"name": "r²SCAN, with Bader's analysis of the density", "program": "our DFT code", "known_error": "In our tests on over 100 crystals, our DFT code's and VASP's mean charges of an element differed by 0.01 e in the median, and by about 0.3 e at most, in perchlorates, where our DFT code's match a calculation with all the electrons."}, "notes": ["Sites are numbered by element in the order of the structure's list, and are given only where an element's atoms differ by 0.05 e or more.", "A Bader charge is not an oxidation state: in a salt it's usually smaller, and in an alloy it also counts how the atoms share the space.", "Our own script averages the atoms' charges, and gives any maximum of the density on a bond between two like atoms of a non-metal or metalloid to those atoms.", "Electrons between the atoms, as in an electride, count as an atom's unless the density has a maximum there."], "structure": {"cell": {"a": 11.131, "b": 6.609, "c": 7.956, "beta": 133.67}, "sites": [["Sc", "4i", 0.018, 0, 0.3183], ["Sc", "4i", 0.4708, 0, 0.6622], ["Sc", "8j", 0.2196, 0.2363, 0.1657], ["C", "2a", 0, 0, 0], ["C", "4h", 0, 0.255, 0.5], ["C", "4i", 0.2731, 0, 0.0027]], "relaxed_in": "r²SCAN", "starting_structure": "a calculated one from the Alexandria database"}, "values": {"mean_charges_e": {"Sc": 1.45, "C": -2.32}, "charges_of_unlike_sites_e": {"Sc1": 1.59, "Sc2": 1.03, "Sc3": 1.59, "C1": -2.41, "C2": -2.37, "C3": -2.22}, "mean_basin_volumes_Å3": {"Sc": 13.9, "C": 20.1}}, "ground_state": {"method": "r²SCAN", "program": "our DFT code", "energy_above_hull_meV_per_atom": 60, "magnetic_order": "none"}, "run_times": {"this_property": ["Our DFT code, r²SCAN single point with Bader charges (13 atoms, 448 k-points): 9 s on 16 vCPUs (AMD EPYC)."]}}